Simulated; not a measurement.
{"formula": "Hf2Co", "space_group": "Fd-3m", "property": "shifts of the vibrations at Γ with pressure", "method": {"name": "harmonic modes at Γ, from force constants by perturbation theory in r²SCAN, in cells with 2% less and more volume, with the shape and atoms relaxed", "program": "The DFT code, with our own scripts for the modes and their slopes", "known_error": "In our only test on a metal, Sb, the slope was nearly twice the measured one, while in 14 insulators without moments, half of 62 measured slopes, all under 10 cm⁻¹ per GPa, were met within 0.4."}, "notes": ["A Grüneisen parameter is −d ln ν/d ln V, and a slope is that times the frequency over the bulk modulus, both at zero pressure and 0 K.", "A line whose frequency is imaginary or zero is given no shift.", "In our tests, two codes' Grüneisen parameters differed by up to 0.15 for lines above 170 cm⁻¹, and mostly by up to 0.4 for those from 90 to 150, and none under 90 was compared. For a line near 90 cm⁻¹ that pressure softens fast, they were −5.9 and −4.4.", "A negative frequency is an imaginary one.", "The k-points can move a metal's low modes far: in our tests a denser mesh raised one by half in one metal, and made a large imaginary one real in another.", "The values leave out spin–orbit coupling.", "The remaining notes are on the crystal's structure and ground state.", "A real form can lie above another if it is made at high pressure or temperature. DFT can also misrank two forms, as r²SCAN puts rutile above anatase, and hcp Co above bcc.", "r²SCAN puts the magnetic metals Cr, Fe and Co too low in energy beside many of their compounds, so one that has been made can seem unstable, most of all where that element is among its competing phases."], "caution": "Some of these results are doubtful; see the notes after them.", "structure": {"origin_choice": 2, "cell": {"a": 11.963}, "sites": [["Hf", "16c", 0, 0, 0], ["Hf", "48f", 0.4372, 0.125, 0.125], ["Co", "32e", 0.2223, 0.2223, 0.2223]], "relaxed_in": "r²SCAN", "starting_structure": "a calculated one from the Materials Project"}, "values": {"highest_mode_slope_cm-1_per_GPa": null, "highest_mode_gruneisen_parameter": null, "least_gruneisen_parameter_of_modes_from_50_cm-1": null, "modes": [{"frequency_cm-1": -46, "symmetry": "A2u", "allowed_in": "neither Raman nor infrared", "gruneisen_parameter": null, "slope_cm-1_per_GPa": null, "kinetic_energy_and_motion": "Hf 76%, Co 24%"}, {"frequency_cm-1": -35, "symmetry": "T1u", "allowed_in": "infrared", "gruneisen_parameter": null, "slope_cm-1_per_GPa": null, "kinetic_energy_and_motion": "Hf 72%, Co 28%"}, {"frequency_cm-1": 58, "symmetry": "Eu", "allowed_in": "neither Raman nor infrared", "gruneisen_parameter": null, "slope_cm-1_per_GPa": null, "kinetic_energy_and_motion": "Hf 96%"}, {"frequency_cm-1": 76, "symmetry": "T2u", "allowed_in": "neither Raman nor infrared", "gruneisen_parameter": null, "slope_cm-1_per_GPa": null, "kinetic_energy_and_motion": "Hf 99%"}, {"frequency_cm-1": 81, "symmetry": "T1g", "allowed_in": "neither Raman nor infrared", "gruneisen_parameter": null, "slope_cm-1_per_GPa": null, "kinetic_energy_and_motion": "Hf 100%"}, {"frequency_cm-1": 91, "symmetry": "Eg", "allowed_in": "Raman", "gruneisen_parameter": null, "slope_cm-1_per_GPa": null, "kinetic_energy_and_motion": "Hf 98%"}, {"frequency_cm-1": 95, "symmetry": "T2g", "allowed_in": "Raman", "gruneisen_parameter": null, "slope_cm-1_per_GPa": null, "kinetic_energy_and_motion": "Hf 95%"}, {"frequency_cm-1": 102, "symmetry": "T1g", "allowed_in": "neither Raman nor infrared", "gruneisen_parameter": null, "slope_cm-1_per_GPa": null, "kinetic_energy_and_motion": "Hf 97%"}, {"frequency_cm-1": 116, "symmetry": "T1u", "allowed_in": "infrared", "gruneisen_parameter": null, "slope_cm-1_per_GPa": null, "kinetic_energy_and_motion": "Hf 92%"}, {"frequency_cm-1": 121, "symmetry": "T1u", "allowed_in": "infrared", "gruneisen_parameter": null, "slope_cm-1_per_GPa": null, "kinetic_energy_and_motion": "Hf 63%, Co 37%"}, {"frequency_cm-1": 126, "symmetry": "T2u", "allowed_in": "neither Raman nor infrared", "gruneisen_parameter": null, "slope_cm-1_per_GPa": null, "kinetic_energy_and_motion": "Hf 74%, Co 26%"}, {"frequency_cm-1": 127, "symmetry": "Eg", "allowed_in": "Raman", "gruneisen_parameter": null, "slope_cm-1_per_GPa": null, "kinetic_energy_and_motion": "Co 98%"}, {"frequency_cm-1": 137, "symmetry": "T1u", "allowed_in": "infrared", "gruneisen_parameter": null, "slope_cm-1_per_GPa": null, "kinetic_energy_and_motion": "Hf 67%, Co 33%"}, {"frequency_cm-1": 138, "symmetry": "A2u", "allowed_in": "neither Raman nor infrared", "gruneisen_parameter": null, "slope_cm-1_per_GPa": null, "kinetic_energy_and_motion": "Hf 92%"}, {"frequency_cm-1": 139, "symmetry": "T1g", "allowed_in": "neither Raman nor infrared", "gruneisen_parameter": null, "slope_cm-1_per_GPa": null, "kinetic_energy_and_motion": "Co 97%"}, {"frequency_cm-1": 140, "symmetry": "T2g", "allowed_in": "Raman", "gruneisen_parameter": null, "slope_cm-1_per_GPa": null, "kinetic_energy_and_motion": "Hf 68%, Co 32%"}, {"frequency_cm-1": 144, "symmetry": "A2u", "allowed_in": "neither Raman nor infrared", "gruneisen_parameter": null, "slope_cm-1_per_GPa": null, "kinetic_energy_and_motion": "Co 69%, Hf 31%"}, {"frequency_cm-1": 147, "symmetry": "A1g", "allowed_in": "Raman", "gruneisen_parameter": null, "slope_cm-1_per_GPa": null, "kinetic_energy_and_motion": "Hf 95%"}, {"frequency_cm-1": 153, "symmetry": "T2u", "allowed_in": "neither Raman nor infrared", "gruneisen_parameter": null, "slope_cm-1_per_GPa": null, "kinetic_energy_and_motion": "Co 55%, Hf 45%"}, {"frequency_cm-1": 155, "symmetry": "T2g", "allowed_in": "Raman", "gruneisen_parameter": null, "slope_cm-1_per_GPa": null, "kinetic_energy_and_motion": "Hf 60%, Co 40%"}, {"frequency_cm-1": 157, "symmetry": "Eu", "allowed_in": "neither Raman nor infrared", "gruneisen_parameter": null, "slope_cm-1_per_GPa": null, "kinetic_energy_and_motion": "Hf 99%"}, {"frequency_cm-1": 159, "symmetry": "T2u", "allowed_in": "neither Raman nor infrared", "gruneisen_parameter": null, "slope_cm-1_per_GPa": null, "kinetic_energy_and_motion": "Hf 82%, Co 18%"}, {"frequency_cm-1": 161, "symmetry": "T1u", "allowed_in": "infrared", "gruneisen_parameter": null, "slope_cm-1_per_GPa": null, "kinetic_energy_and_motion": "Hf 90%"}, {"frequency_cm-1": 163, "symmetry": "T2g", "allowed_in": "Raman", "gruneisen_parameter": null, "slope_cm-1_per_GPa": null, "kinetic_energy_and_motion": "Hf 59%, Co 41%"}, {"frequency_cm-1": 170, "symmetry": "A1g", "allowed_in": "Raman", "gruneisen_parameter": null, "slope_cm-1_per_GPa": null, "kinetic_energy_and_motion": "Co 95%"}, {"frequency_cm-1": 175, "symmetry": "T1u", "allowed_in": "infrared", "gruneisen_parameter": null, "slope_cm-1_per_GPa": null, "kinetic_energy_and_motion": "Co 71%, Hf 29%"}, {"frequency_cm-1": 177, "symmetry": "Eu", "allowed_in": "neither Raman nor infrared", "gruneisen_parameter": null, "slope_cm-1_per_GPa": null, "kinetic_energy_and_motion": "Co 96%"}, {"frequency_cm-1": 186, "symmetry": "T2g", "allowed_in": "Raman", "gruneisen_parameter": null, "slope_cm-1_per_GPa": null, "kinetic_energy_and_motion": "Co 82%, Hf 18%"}], "bulk_modulus_GPa": 141}, "ground_state": {"method": "r²SCAN", "program": "dft", "energy_above_hull_meV_per_atom": 85, "magnetic_order": "none"}, "notes_on_the_results": {"notes": ["If it's really a metal, free electrons largely hide the infrared lines.", "An imaginary frequency means that in r²SCAN the crystal would distort along that vibration. Moving the atoms along the vibration at 46i cm⁻¹ would lower the space group to F-43m.", "No shift counts as a value, since the structure is unstable as calculated.", "Its harmonic spectrum, by frozen waves, has a mode of 41i cm⁻¹ at Γ, so the crystal may distort at 0 K, and all of this is for the undistorted structure.", "The remaining notes are on the crystal's structure and ground state.", "Another structure of this formula, one built by analogy in space group I4/mcm, lies 14 meV per atom below the crystal."]}, "run_times": {"this_property": ["r²SCAN relaxation in a fixed cell, 3 runs (24 atoms, 6×6×6 k-mesh): from 36 s (4 steps) to 49 s (2 steps) on 16 vCPUs, summing to 2.0 min.", "r²SCAN DFPT Γ-point phonons with their ground state, 3 runs (24 atoms, 6×6×6 k-mesh): 1.8 to 2.3 h each on 32 vCPUs (Intel Xeon), summing to 6.0 h.", "Together these used 193 vCPU-hours."]}}